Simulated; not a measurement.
{"formula": "V3CP", "space_group": "Pnma", "property": "electric field gradients and quadrupole couplings", "method": {"name": "r²SCAN", "program": "dft", "known_error": "In our tests on 74 crystals, 83 quadrupole couplings of various elements lay typically 10% from the measured ones, and within 25% four times in five, though small ones can be far off."}, "notes": ["The gradients are for atoms at rest. Vzz is the tensor's principal value of largest size. A coupling is the size of eQVzz/h, for the isotope's tabulated quadrupole moment Q (Stone, IAEA, INDC(NDS)-0833, 2021). A site's number counts its element's sites in the structure's order."], "caution": "Some of these results are doubtful; see the notes after them.", "values": {"sites": {"V1": {"Vzz_1e21_V_per_m2": -1.47, "asymmetry": 0.9, "Vzz_axis": "along c", "isotope": "51V", "quadrupole_coupling_size_MHz": 1.85, "highest_NQR_line_MHz": 0.361}, "V2": {"Vzz_1e21_V_per_m2": 2.9, "asymmetry": 0.7, "Vzz_axis": "at 76° to its shortest bond (to C)", "isotope": "51V", "quadrupole_coupling_size_MHz": 3.64, "highest_NQR_line_MHz": 0.739}, "V3": {"Vzz_1e21_V_per_m2": -6.43, "asymmetry": 0.65, "Vzz_axis": "towards a neighbouring C", "isotope": "51V", "quadrupole_coupling_size_MHz": 8.09, "highest_NQR_line_MHz": 1.66}, "C": {"Vzz_1e21_V_per_m2": -0.8, "asymmetry": 0.35}, "P": {"Vzz_1e21_V_per_m2": 1.74, "asymmetry": 0.44}}}, "structure": {"cell": {"a": 6.582, "b": 3.07, "c": 10.947}, "sites": [["V", "4c", 0.0235, 0.25, 0.1067], ["V", "4c", 0.1603, 0.25, 0.5144], ["V", "4c", 0.3014, 0.25, 0.7888], ["C", "4c", 0.1594, 0.25, 0.9449], ["P", "4c", 0.4164, 0.25, 0.1764]], "relaxed_in": "r²SCAN", "starting_structure": "a calculated one from the Alexandria database"}, "ground_state": {"method": "r²SCAN", "program": "dft", "energy_above_hull_meV_per_atom": 15, "magnetic_order": "none"}, "notes_on_the_results": {"notes": ["By Löwdin's projections, V1's d orbitals hold 3.96 electrons, and dxy + dx²−y² − (dxz + dyz)/2 − dz² is −0.04, with z along the axis of Vzz; V2's d orbitals hold 4.04 electrons, and dxy + dx²−y² − (dxz + dyz)/2 − dz² is −0.03, with z along the axis of Vzz; V3's d orbitals hold 4.08 electrons, and dxy + dx²−y² − (dxz + dyz)/2 − dz² is −0.12, with z along the axis of Vzz. These counts move charge from anions to cations, so they compare only between sites with like neighbours, and to about 0.03 electron. A positive imbalance makes Vzz more positive, but uneven p orbitals, which aren't counted, often outweigh it.", "At C and P, a coarser mesh of k-points may change the gradient by up to a quarter, or by 0.04 × 10²¹ V/m² where it is small.", "Where the asymmetry is near 1, Vzz's sign and axis say little."]}, "run_times": {"this_property": ["r²SCAN single point with electric field gradients, 2 runs (20 atoms): 12 s (384 k-points) and 17 s (840 k-points) on 16 vCPUs (AMD EPYC).", "r²SCAN single point (20 atoms, 384 k-points): 19 s on 16 vCPUs (AMD EPYC).", "Together these used 13 vCPU-minutes."]}}